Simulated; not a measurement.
{"formula": "K6CdF8", "space_group": "Fm-3m", "property": "orbital make-up of the electronic states", "method": {"name": "r²SCAN, with Löwdin's projections of the states", "program": "our DFT code", "known_error": "In our tests on 61 crystals, our DFT code and VASP agreed within 0.05 eV on a centre and 1 point on a share nine times in ten, but another choice of orbitals often changes a share by 10 to 60% of itself, and typically moves a centre by 0.1 eV, or by 0.3 for an early metal's d and 0.7 for a metal's p."}, "notes": ["Our DFT code projects the states on free atoms' orbitals, made orthogonal by Löwdin's method, and our own script averages over energy, so counts and shares are approximate.", "A shell's centre is the mean energy of the middle 80% of its filled states, over all its element's atoms, and its marks are the means around their 10% and 90% points. Its count includes its share of the bonds, so a formally empty shell has one too.", "What a shell has below the lowest energy that is counted, as in the 2s bands of N, O and F, is left out, so its count can be short.", "In our tests against measurement (in arXiv:1505.05245 and arXiv:2007.11150), r²SCAN put the d states of Zn and Cd 1.6 to 3.2 eV too high.", "Energies are from the valence-band top, and states are counted down to −12 eV, or −17 for K 3p and Cd 4d. A shell may have gaps between its marks, so its centre is a mean and needn't be a level. Weight in a distant band can pull a mark far out, and the centre too.", "The shares of the highest filled and the lowest empty state are means over any states that are degenerate with them. Those within 0.3 eV can differ, since a flatter band nearby can outweigh that state.", "The remaining notes are on the crystal's structure and ground state.", "The gap of a halide in r²SCAN is typically 25 to 35% too narrow, by our tests."], "caution": "Some of these results are doubtful; see the notes after them.", "structure": {"cell": {"a": 10.55}, "sites": [["K", "24d", 0, 0.25, 0.25], ["Cd", "4a", 0, 0, 0], ["F", "8c", 0.25, 0.25, 0.25], ["F", "24e", 0.2133, 0, 0]], "relaxed_in": "r²SCAN", "starting_structure": "a calculated one, made by putting other elements into a structure from the Materials Project or the Crystallography Open Database and relaxing it with the learned potential PET-OMat"}, "values": {"filled_shells": {"K 3p": {"electrons_per_atom": 6.0, "centre_eV": -10.12, "lower_mark_eV": -10.3, "upper_mark_eV": -10.0}, "Cd 4d": {"electrons_per_atom": 10.0, "centre_eV": -4.69, "lower_mark_eV": -4.9, "upper_mark_eV": -2.5}, "F 2p": {"electrons_per_atom": 5.8, "centre_eV": -0.97, "lower_mark_eV": -2.0, "upper_mark_eV": -0.5}}, "shares_within_0.3_eV_of_the_valence_band_top_percent": {"F 2p": 82, "Cd 4d": 16, "the rest": 1}, "shares_within_0.3_eV_of_the_conduction_band_bottom_percent": {"F 2p": 5, "the rest": 95}, "shares_of_the_highest_filled_state_percent": {"F 2p": 83, "Cd 4d": 16, "the rest": 1}, "shares_of_the_lowest_empty_state_percent": {"F 2p": 3, "the rest": 97}}, "ground_state": {"method": "r²SCAN", "program": "our DFT code", "energy_above_hull_meV_per_atom": 3, "magnetic_order": "none"}, "notes_on_the_results": {"notes": ["The highest energy at which K 3p holds most of the states is −9.91 eV, and the next band begins 5.00 eV above that.", "The rest of the states lies in shells that aren't named, such as most elements' outer s, or in no orbital, as between the atoms. At the conduction-band bottom it is so large that the named shells are a poor description. Most metals' empty p shells aren't projected on, so their neighbours' counts and shares take in part of that weight."]}, "run_times": {"this_property": ["Our DFT code, r²SCAN single point with density of states (15 atoms, 4×4×4 k-mesh, 9×9×9 k-mesh for the density of states): 12 s on 16 vCPUs (Intel Xeon)."]}}